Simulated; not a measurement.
{"formula": "HfZr2AgN", "space_group": "P4/mmm", "property": "orbital make-up of the electronic states", "method": {"name": "r²SCAN, with Löwdin's projections of the states", "program": "our DFT code", "known_error": "In our tests on 61 crystals, our DFT code and VASP agreed within 0.05 eV on a centre and 1 point on a share nine times in ten, but another choice of orbitals often changes a share by 10 to 60% of itself, and typically moves a centre by 0.1 eV, or by 0.3 for an early metal's d and 0.7 for a metal's p."}, "notes": ["Our DFT code projects the states on free atoms' orbitals, made orthogonal by Löwdin's method, and our own script averages over energy, so counts and shares are approximate.", "A shell's centre is the mean energy of the middle 80% of its filled states, over all its element's atoms, and its marks are the means around their 10% and 90% points. Its count includes its share of the bonds, so a formally empty shell has one too.", "What a shell has below the lowest energy that is counted, as in the 2s bands of N, O and F, is left out, so its count can be short.", "Energies are from the Fermi level, and states are counted down to −12 eV. A shell may have gaps between its marks, so its centre is a mean and needn't be a level. Weight in a distant band can pull a mark far out, and the centre too.", "Densities of states are of both spins, and are converged to about 5%, except beside narrow peaks and in dips. Those at the Fermi level are averaged over about 0.1 eV, so beside a steep edge they take in its tail.", "The rest of the states lies in shells that aren't named, such as most elements' outer s, or in no orbital, as between the atoms. Most metals' empty p shells aren't projected on, so their neighbours' counts and shares take in part of that weight.", "These states are calculated without spin–orbit coupling, which would split Hf 5d."], "values": {"filled_shells": {"Hf 5d": {"electrons_per_atom": 2.8, "centre_eV": -2.31, "lower_mark_eV": -5.7, "upper_mark_eV": -0.5}, "Zr 4d": {"electrons_per_atom": 2.9, "centre_eV": -2.19, "lower_mark_eV": -5.7, "upper_mark_eV": -0.4}, "Ag 4d": {"electrons_per_atom": 9.7, "centre_eV": -5.05, "lower_mark_eV": -5.3, "upper_mark_eV": -4.4}, "N 2p": {"electrons_per_atom": 4.1, "centre_eV": -5.31, "lower_mark_eV": -6.7, "upper_mark_eV": -3.8}}, "states_at_the_fermi_level_per_eV_per_atom": 0.46, "mean_states_per_eV_per_atom_in_ranges_from_the_fermi_level": {"−1.5 to 0 eV": 0.74, "−0.3 to 0 eV": 0.44, "0 to 0.3 eV": 0.57, "0 to 1.5 eV": 0.77}, "shares_at_the_fermi_level_percent": {"Zr 4d": 61, "Hf 5d": 27, "Ag 4d": 4, "N 2p": 2, "the rest": 5}, "states_at_the_fermi_level_per_eV_per_atom_of_its_element": {"Hf 5d": 0.63, "Zr 4d": 0.7, "Ag 4d": 0.1, "N 2p": 0.045}}, "structure": {"cell": {"a": 4.469, "c": 4.4}, "sites": [["Hf", "1a", 0, 0, 0], ["Zr", "2e", 0, 0.5, 0.5], ["Ag", "1c", 0.5, 0.5, 0], ["N", "1b", 0, 0, 0.5]], "relaxed_in": "r²SCAN", "starting_structure": "a calculated one from the Alexandria database"}, "ground_state": {"method": "r²SCAN", "program": "our DFT code", "energy_above_hull_meV_per_atom": 68, "magnetic_order": "none"}, "notes_on_the_results": {"notes": ["Within 1.5 eV of the Fermi level the density of states, per eV and atom and averaged over about 0.1 eV, is highest (1.13) at +0.95 eV. Within 1.5 eV of the Fermi level it is lowest (0.44) at −0.20 eV."]}, "run_times": {"this_property": ["Our DFT code, r²SCAN single point with density of states (5 atoms, 8×8×8 k-mesh, 15×15×15 k-mesh for the density of states): 30 s on 4 vCPUs (AMD EPYC)."]}}